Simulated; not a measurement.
{"formula": "TiCrAlC", "space_group": "P-3m1", "property": "relaxed structure and formation energy", "method": {"name": "r²SCAN", "program": "dft", "known_error": "On magnetic metals in our tests, it missed measured formation enthalpies by 0.08 eV per atom and volumes by 2% on average. Its competing phases and elements may have used any of our builds. Put on one zero, their energies agreed within 0.13 meV per atom in nine of ten, but about one magnetic run in fifty ended in another state."}, "notes": ["A learned potential took the relaxation's first steps, and DFT finished it. No distortion of lower symmetry was looked for, except any that an order of spins or orbitals brings, so the crystal may be unstable against one.", "The hull is built from a list of measured and predicted phases of these elements, in the same method. Most of those were relaxed by a learned potential and then loosely by DFT, which in a few left the potential's cell as it was.", "In our tests the cohesive energies of 22 transition metals missed by 0.4 eV per atom on average, and a compound carries its elements' errors in proportion.", "The states at the Fermi level are averaged over about 0.1 eV.", "A label such as C1 counts that element's sites, in the structure's order.", "Our list of phases has no other structure of this formula, so none was compared.", "r²SCAN puts the magnetic metals Cr, Fe and Co too low in energy beside many of their compounds, so one that has been made can seem unstable, most of all where that element is among its competing phases. In our tests, the formation energies of CoSb, Co₂P, Zr₂Co, HfCo₂, FeGe, FeSi and Cr₃Si lay about 0.1 to 0.2 eV per atom above measured ones, but those of Pt's alloys with Cr or Fe (CrPt₃, FePt, FePt₃ and Fe₃Pt) lay about as far below.", "r²SCAN can give a metal moments that are too large, or that the real one lacks, and can choose the wrong order."], "caution": "Some of these results are doubtful; see the notes after them.", "values": {"formation_energy_eV_per_atom": -0.427, "energy_above_hull_meV_per_atom": 178, "cohesive_energy_eV_per_atom": 5.27, "band_gap_eV": 0.0, "states_at_fermi_level_per_eV_per_atom": 0.4, "unenhanced_sommerfeld_coefficient_mJ_per_K2_per_mol_of_atoms": 0.95, "density_g_per_cm3": 4.61, "volume_Å3_per_atom": 12.5, "magnetic_order": "antiferromagnetic", "kind_of_order_is_decided_in_this_method": true, "net_moment_μB_per_formula_unit": 0.0, "dimensions_of_bonding": 3, "is_polar": false, "nearest_neighbours_Å": {"Cr–C": 2.01, "Ti–C": 2.07, "Cr–Al": 2.68}, "neighbours": {"Ti": "3 C at 2.07 Å, 3 Al at 2.87 Å and 9 Ti (3 at 2.91 and 6 at 2.96 Å)", "Cr": "3 C at 2.01 Å, 3 Al at 2.68 Å and 9 Cr (3 at 2.71 and 6 at 2.96 Å)", "Al": "3 Cr at 2.68 Å, 3 Ti at 2.87 Å and 6 Al at 2.96 Å [anticuboctahedron]", "C1": "6 Ti at 2.07 Å [CTi₆ octahedron]", "C2": "6 Cr at 2.01 Å [CCr₆ octahedron, angles 85 to 95°]"}, "lowest_mixture_of_other_formulas": [{"formula": "CrAl", "space_group": "Pm-3m", "share_of_atoms": 0.5, "formation_energy_eV_per_atom": -0.232, "structure_is_by_analogy": true}, {"formula": "TiC", "space_group": "Fm-3m", "share_of_atoms": 0.5, "formation_energy_eV_per_atom": -0.98, "structure_is_from": "the Materials Project"}], "energy_above_that_mixture_meV_per_atom": 178}, "structure": {"cell": {"a": 2.961, "c": 13.175}, "sites": [["Ti", "2d", "1/3", "2/3", 0.0892], ["Cr", "2d", "1/3", "2/3", 0.4204], ["Al", "2d", "1/3", "2/3", 0.7363], ["C", "1a", 0, 0, 0], ["C", "1b", 0, 0, 0.5]], "relaxed_in": "r²SCAN", "before_relaxation": {"source": "a calculated one from the Open Quantum Materials Database", "space_group": "P-3m1", "cell": {"a": 2.964, "c": 13.103}, "sites": [["Ti", "2d", "1/3", "2/3", 0.0905], ["Cr", "2d", "1/3", "2/3", 0.4223], ["Al", "2d", "1/3", "2/3", 0.7338], ["C", "1a", 0, 0, 0], ["C", "1b", 0, 0, 0.5]]}}, "notes_on_the_results": {"notes": ["Through its 3 C, Ti shares edges with 3 Ti, and corners with 9 Ti (Ti–C–Ti 91 to 180°). Through its 3 C, Cr shares edges with 3 Cr, and corners with 9 Cr (Cr–C–Cr 95 to 180°). That count leaves out Al.", "The formation energy is relative to ω-Ti (lower in r²SCAN than its usual form), antiferromagnetic bcc Cr, fcc Al and graphite.", "In its magnetic order, a distortion strains the crystal by up to 0.6% and shifts atoms by up to 0.03 Å, which is averaged out in the structure that is given."]}, "run_times": {"relaxation_and_ground_state": ["The learned potential PET-OMat, first guess at the structure, which DFT may not use (8 atoms): 7 s on 4 vCPUs (AMD EPYC).", "r²SCAN single point, 11 runs: from 10 s (8 atoms, 450 k-points, light settings) to 40 s (8 atoms, 432 k-points, spin-polarised, light settings) on 4 vCPUs (Intel Xeon), summing to 3.3 min.", "r²SCAN single point, 14 runs: from 7 s (16 atoms, 225 k-points, spin-polarised, light settings) to 2.1 min (32 atoms, 144 k-points, spin-polarised, light settings) on 16 vCPUs, summing to 7.0 min.", "r²SCAN relaxation, 10 runs (spin-polarised): from 13 s (8 atoms, 441 k-points, 6 steps) to 36 s (8 atoms, 972 k-points, 7 steps) on 16 vCPUs (Intel Xeon), summing to 3.8 min.", "r²SCAN single point with band energies (16 atoms, 480 k-points, bands at 362 k-points, spin-polarised): 1.9 min on 16 vCPUs (Intel Xeon).", "Together these used 3.6 vCPU-hours."]}}